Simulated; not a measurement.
{"formula": "BaMgPF", "space_group": "P4/nmm", "property": "Seebeck coefficient against doping and temperature", "of": {"carriers": "holes"}, "method": {"name": "Boltzmann equation at a constant relaxation time, on r²SCAN's bands with spin–orbit coupling", "program": "The DFT code and BoltzTraP2 26.3.1", "known_error": "In our only tests with gaps over 1 eV in r²SCAN, on three oxides and TiCoSb, whose gaps reach 2.2 eV, it fell short of all 14 measured coefficients, typically by a third. Our checks add no k-points between the lines that a note describes, so a value can occasionally be off by several times what they show, above all where many bands cross near an edge, as in a supercell."}, "notes": ["Each mass is that of one parabolic band with as many holes and the same conductivity or Seebeck coefficient.", "While one sign of carrier conducts, the coefficient depends on how the relaxation time changes with energy, and not on its length. The second set of values has scattering in proportion to the density of states, which in doped crystals missed measurements by more, nearly always falling short, and sometimes had the wrong sign.", "Doping only moves the Fermi level in the static crystal's bands, which is crude at 10²¹ per cm³. Phonon drag and polarons are left out, and whether the crystal can be so doped or so heated isn't calculated.", "The remaining notes are on the crystal's structure and ground state.", "The gap in r²SCAN is typically 20 to 30% too narrow, by our tests."], "caution": "Some of these results are doubtful; see the notes after them.", "structure": {"origin_choice": 2, "cell": {"a": 4.319, "c": 9.518}, "sites": [["Ba", "2c", 0.25, 0.25, 0.3404], ["Mg", "2a", 0.75, 0.25, 0], ["P", "2c", 0.25, 0.25, 0.8478], ["F", "2b", 0.75, 0.25, 0.5]], "relaxed_in": "r²SCAN", "starting_structure": "a calculated one, made by putting other elements into a structure from the Materials Project or the Crystallography Open Database and relaxing it with the learned potential PET-OMat"}, "values": {"net_doping_per_cm3": [1e+18, 1e+19, 1e+20, 1e+21], "seebeck_coefficient_microvolt_per_K": {"300 K": [643, 445, 254, 85], "600 K": [737, 538, 342, 160], "900 K": [795, 597, 399, 212]}, "seebeck_coefficient_with_scattering_by_density_of_states_microvolt_per_K": {"300 K": [579, 382, 198, 30], "600 K": [674, 476, 280, 101], "900 K": [739, 540, 344, 163]}, "seebeck_coefficient_by_axis_microvolt_per_K": {"a": {"300 K": [642, 445, 254, 85], "600 K": [736, 538, 341, 160], "900 K": [795, 596, 399, 211]}, "c": {"300 K": [null, null, null, null], "600 K": [null, null, null, null], "900 K": [null, null, null, null]}}, "conductivity_over_relaxation_time_1e18_per_ohm_m_s": {"300 K": [0.024, 0.24, 2.4, 22], "600 K": [0.02, 0.2, 2.0, 18], "900 K": [0.017, 0.17, 1.7, 16]}, "conductivity_over_relaxation_time_by_axis_1e18_per_ohm_m_s": {"a": {"300 K": [0.036, 0.36, 3.6, 33], "600 K": [0.03, 0.3, 3.0, 26], "900 K": [0.025, 0.25, 2.5, 23]}, "c": {"300 K": [null, null, null, null], "600 K": [null, null, null, null], "900 K": [null, null, null, null]}}, "fermi_level_below_the_valence_band_top_eV": {"300 K": [-0.12, -0.06, 0.0, 0.11], "600 K": [-0.31, -0.19, -0.07, 0.07], "900 K": [-0.53, -0.35, -0.17, 0.03]}, "conductivity_mass_in_electron_masses": {"300 K": [1.2, 1.2, 1.2, 1.3], "600 K": [1.4, 1.4, 1.4, 1.6], "900 K": [1.7, 1.7, 1.7, 1.8]}, "seebeck_mass_in_electron_masses": {"300 K": [3.2, 3.2, 3.3, 3.0], "600 K": [3.3, 3.3, 3.3, 3.4], "900 K": [3.4, 3.4, 3.5, 3.5]}, "highest_power_factor_over_relaxation_time_1e10_W_per_m_K2_s": {"300 K": 21, "600 K": 45, "900 K": 69}, "doping_at_that_power_factor_per_cm3": {"300 K": 4e+20, "600 K": 1e+21, "900 K": 1e+21}, "seebeck_coefficient_at_that_power_factor_microvolt_per_K": {"300 K": 148, "600 K": 160, "900 K": 212}, "gap_of_these_bands_eV": 2.11}, "ground_state": {"method": "r²SCAN", "program": "dft", "energy_above_hull_meV_per_atom": 0, "magnetic_order": "none"}, "notes_on_the_results": {"notes": ["The bands have a gap of 2.11 eV, against a gap of 2.14 eV without spin–orbit coupling.", "Within 0.3 eV of their top, the valence bands have maxima at Γ (one valley), at Γ (one valley, 0.05 eV lower), at a point near k = (0.2, 0.15, 0.5) (4 valleys, 0.13 eV lower), at a point near k = (0.27, 0, 0.42) (4 valleys, 0.21 eV lower) and further off at other points. Here k is in the reciprocal axes of the conventional cell. Valleys with a barrier of under 15 meV between them count as one. Where two bands cross, the interpolation can make the crossing look like a valley.", "The sums count the calculated bands' states within 1.2 eV of the band edges, with BoltzTraP2's limit on the Fermi function's argument (fd._FD_XMAX) set to 60. For the second set, our script finds the mean squared velocity at each energy in bins of 0.005 meV, on up to eight randomly shifted k-meshes.", "BoltzTraP2 interpolated the bands from 358 k-points that symmetry leaves distinct, and misses further points near the edges by about 1 meV. The crystal's lattice planes lie up to 9.5 Å apart, so each k-point near a band edge was put on a line of 12 across the zone, at right angles to those planes. As a check, the sums were repeated with lines of half as many, and with a Fourier series that is smoother from one line to the next, each time with other random shifts. That changes the given tables of Seebeck coefficients and conductivities by 4% or less, with a coefficient's size taken as at least 86 μV/K and at most 500. Any that it changes by over 5%, or doesn't give, is null, as is an axis's coefficient wherever its conductivity is. So is any mass or power factor that rests on one, or itself changes by over 10%, or whose best doping isn't settled.", "The values without an axis are for grains of all orientations side by side. It can conduct under 5% as well along c as it does at best, so the coefficient there is of little use.", "The highest power factor is sought among the dopings of 10¹⁷ to 10²¹ per cm³ that give the coefficient the carriers' own sign, and leave the Fermi level within 0.5 eV of the gap. At 600 and 900 K it is still rising at one of those limits."]}, "run_times": {"this_property": ["r²SCAN+SOC single point with band energies, 2 runs (8 atoms, 64 k-points): 13 s (bands at 32 k-points) and 34 s (bands at 83 k-points) on 4 vCPUs (Intel Xeon 6975P-C).", "r²SCAN+SOC single point with band energies (8 atoms, 64 k-points, bands at 94 k-points): 3 s on one H100 GPU.", "r²SCAN+SOC single point with band energies (8 atoms, 64 k-points, bands at 179 k-points): 79 s on 4 vCPUs (Intel Xeon).", "BoltzTraP2, band interpolation and Boltzmann transport, 3 runs (8 atoms, 7 bands): from 12 s (242 irreducible k-points) to 16 s (358 irreducible k-points) on 4 vCPUs (AMD EPYC), summing to 40 s.", "BoltzTraP2, band interpolation and search for valleys (8 atoms, 7 bands, 185 irreducible k-points): 2 s on 4 vCPUs (Intel Xeon).", "Together these used 11 vCPU-minutes and 3 s of an H100."]}}